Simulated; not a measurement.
{"formula": "Ca2SI2", "space_group": "R-3m", "property": "effective masses", "method": {"name": "r²SCAN+rVV10 without spin–orbit coupling or phonons, as the bare bands' conductivity masses, averaged over each edge's carriers at 300 K", "program": "The DFT code and BoltzTraP2 26.3.1", "known_error": "In our tests against HSE06 with spin–orbit coupling, r²SCAN's mean masses were 8% off for the electrons of 12 semiconductors and 13% off for the holes of nine, which were mostly too light."}, "notes": ["A carrier's mass is the harmonic mean over directions.", "The distance to the next band is the least at one k-point, among the states within 0.1 eV of the edge.", "Spin–orbit coupling on its heavy atoms can change the masses markedly.", "Spin–orbit coupling splits a degenerate valence top, and can make the holes' density-of-states mass lighter.", "Coordinates of k are in the reciprocal axes of the conventional cell.", "The remaining notes are on the crystal's structure and ground state.", "The gap in r²SCAN+rVV10 is typically 20 to 30% too narrow, by our tests.", "With spin–orbit coupling a gap in r²SCAN+rVV10 is usually too narrow, so it needn't be nearer the real one than the gap without."], "values": {"electron_mass_mₑ": 0.81, "electron_masses_by_direction_mₑ": {"in the ab plane": 0.56, "along c": 7.8}, "electron_density_of_states_mass_mₑ": 2.6, "effective_density_of_conduction_states_at_300_K_per_cm3": 1.1e+20, "conduction_bottom_at": "zone-boundary point k = (0.5, 0, 0.5)", "distance_to_the_next_conduction_band_eV": 1.67, "hole_mass_mₑ": 1.0, "hole_masses_by_direction_mₑ": {"in the ab plane": 0.81, "along c": 2.4}, "hole_density_of_states_mass_mₑ": 1.9, "effective_density_of_valence_states_at_300_K_per_cm3": 6.5e+19, "valence_top_at": "Γ", "distance_to_the_next_valence_band_eV": 0.0}, "structure": {"cell": {"a": 4.224, "c": 31.203}, "sites": [["Ca", "6c", 0, 0, 0.3839], ["S", "3a", 0, 0, 0], ["I", "6c", 0, 0, 0.2224]], "relaxed_in": "r²SCAN+rVV10", "starting_structure": "a calculated one from the Alexandria database"}, "ground_state": {"method": "r²SCAN+rVV10", "program": "dft", "energy_above_hull_meV_per_atom": 37, "magnetic_order": "none"}, "notes_on_the_results": {"notes": ["Two bands meet at the valence top, to within 5 meV."]}, "run_times": {"this_property": ["r²SCAN+rVV10 single point with band energies, 2 runs (5 atoms, 64 k-points): 7 s (bands at 49 k-points) and 9 s (bands at 71 k-points) on 4 vCPUs (Intel Xeon).", "r²SCAN+rVV10 single point with band energies, 4 runs (5 atoms, 64 k-points): from 9 s (bands at 206 k-points) to 20 s (bands at 320 k-points) on 16 vCPUs (Intel Xeon), summing to 55 s.", "BoltzTraP2, band interpolation and Boltzmann transport (5 atoms, 6 bands, 540 irreducible k-points): 30 s on 4 vCPUs (AMD EPYC).", "Together these used 18 vCPU-minutes."]}}